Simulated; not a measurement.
{"formula": "CsRb3S2", "space_group": "P-4m2", "property": "refractive index and optical absorption", "method": {"name": "r²SCAN+rVV10 by independent particles, moved to HSE06's gap, without excitons, local fields, phonons or spin–orbit coupling", "program": "dft", "known_error": "In our tests on 54 crystals with direct gaps over 1.2 eV, it missed the refractive index measured below the gap by 3% on average, while Abbe numbers were about a quarter too high, and absorption near the edge was often only half the measured."}, "notes": ["The onsets share the error of HSE06's gap. In our tests on 150 semiconductors to which it gave 1 to 4 eV, HSE06 missed the measured gap by 0.3 eV on average, and was up to about 1 eV too narrow in ionic ones.", "The remaining notes are on the crystal's structure and ground state.", "The gap in r²SCAN+rVV10 is typically 20 to 30% too narrow, by our tests."], "structure": {"cell": {"a": 5.521, "c": 7.806}, "sites": [["Cs", "1a", 0, 0, 0], ["Rb", "1b", 0.5, 0.5, 0], ["Rb", "1c", 0.5, 0.5, 0.5], ["Rb", "1d", 0, 0, 0.5], ["S", "2g", 0, 0.5, 0.2579]], "relaxed_in": "r²SCAN+rVV10", "starting_structure": "a calculated one from the Open Quantum Materials Database"}, "values": {"refractive_index_at_long_wavelengths": 1.8, "electronic_permittivity": 3.26, "refractive_index_at_589_nm": 1.88, "birefringence_at_long_wavelengths": 0.001, "birefringence_at_589_nm": 0.002, "abbe_number": 13, "onset_of_direct_absorption_at_1_per_μm_eV": 3.42, "onset_above_band_gap_eV": 0.58, "onset_of_direct_absorption_at_10_per_μm_eV": 3.91, "direct_absorption_at_589_nm_per_μm": 0, "efficiency_of_an_ideal_solar_cell_0.5_μm_thick_by_direct_absorption_percent": 1.3}, "ground_state": {"method": "r²SCAN+rVV10", "program": "dft", "energy_above_hull_meV_per_atom": 22, "magnetic_order": "none"}, "notes_on_the_results": {"notes": ["Every transition is moved up by 0.70 eV, which makes the least direct gap 2.94 eV, as in HSE06. The band gap in HSE06 is 2.84 eV, and without phonons nothing is absorbed between the two.", "The transition across r²SCAN+rVV10's least direct gap, at Γ, is forbidden or nearly so: its Kane energy 2|p|²/m is under 0.01 eV. The first transition at that point whose mean Kane energy is 1 eV or more lies 0.48 eV higher.", "Direct absorption that is under 1 per μm, but can still matter in a thick piece, begins at the least direct gap of 2.94 eV.", "Up to 10 eV, the mean ε₂, smoothed by 0.1 eV, has peaks of 5.9 at 4.5 eV, 4.7 at 6.1 eV and 3.1 at 8.6 eV.", "Sunlight (AM1.5G) offers 2.8 mA/cm² above the band gap of 2.84 eV, of which a film 500 nm thick on a mirror, with no reflection at its front, absorbs 0.6 by direct transitions. With only the radiative loss of a perfect absorber with that gap, a film's efficiency would be 1.3%."]}, "run_times": {"this_property": ["HSE06 single point (6 atoms, 32 k-points): 7 s on 16 vCPUs (Intel Xeon).", "r²SCAN+rVV10 single point with independent-particle optics (6 atoms, 64 k-points, 65 bands, k·p interpolation between the k-points): 40 s on 4 vCPUs (Intel Xeon).", "r²SCAN+rVV10 single point with independent-particle optics (6 atoms, 64 k-points, 1 k-point for the optics, 14 empty bands): 17 s on 4 vCPUs (Intel Xeon).", "Together these used 5.7 vCPU-minutes."]}}